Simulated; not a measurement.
{"formula": "MgCrF5", "space_group": "P2_1/c", "property": "effective masses", "method": {"name": "r²SCAN+U without spin–orbit coupling or phonons, as the bare bands' conductivity masses, averaged over each edge's carriers at 300 K", "program": "The DFT code and BoltzTraP2 26.3.1"}, "notes": ["A carrier's mass is the harmonic mean over directions.", "The distance to the next band is the least at one k-point, among the states within 0.1 eV of the edge.", "A density-of-states mass is that of one band with both spins which would hold as many carriers.", "The moments are held in their order, which a real crystal may have lost at 300 K. Another order, even of nearly the same energy, can halve or double a heavy mass.", "Values are capped at 50 mₑ. A heavier mass is only rough, and the interpolation's noise can make it far too light.", "These masses can depend strongly on the U, and with the same U two codes differed by a quarter in one of our tests. Real carriers in such a crystal may hop as small polarons, which are left out.", "Coordinates of k are in the reciprocal axes of the conventional cell.", "The remaining notes are on the crystal's structure and ground state.", "In our tests on five chlorides and bromides, the gap in r²SCAN with a U was up to 1.5 eV too narrow. We have tested no fluoride, whose gap may be several eV too narrow.", "r²SCAN+U can choose the wrong magnetic order, or give one to a crystal that really has none."], "caution": "Some of these results are doubtful; see the notes after them.", "structure": {"cell": {"a": 5.025, "b": 9.589, "c": 7.275, "beta": 109.16}, "sites": [["Mg", "4e", 0.0214, 0.0099, 0.2287], ["Cr", "4e", 0.399, 0.2425, 0.6233], ["F", "4e", 0.0931, 0.1174, 0.5986], ["F", "4e", 0.1467, 0.1068, 0.0114], ["F", "4e", 0.2857, 0.6402, 0.3391], ["F", "4e", 0.3582, 0.1821, 0.3615], ["F", "4e", 0.3649, 0.593, 0.7719]], "relaxed_in": "r²SCAN+U (U = 1 eV on Cr)", "starting_structure": "a guess, made by putting other elements into a known structure and scaling its cell"}, "values": {"electron_mass_mₑ": 2.7, "electron_masses_by_direction_mₑ": {"along c": 0.93, "along b": "over 50", "normal to the bc plane": "over 50"}, "electron_density_of_states_mass_mₑ": 6.8, "effective_density_of_conduction_states_at_300_K_per_cm3": 4.5e+20, "conduction_bottom_at": "zone-boundary point k = (0.5, 0, 0)", "distance_to_the_next_conduction_band_of_its_spin_eV": 0.0, "distance_to_the_conduction_bottom_of_the_other_spin_eV": 1.28, "hole_mass_mₑ": 11, "hole_masses_by_direction_mₑ": {"at 4° from the normal to the bc plane": 7.9, "along b": 9.3, "at 4° from c": 36}, "hole_density_of_states_mass_mₑ": 6.6, "effective_density_of_valence_states_at_300_K_per_cm3": 4.2e+20, "valence_top_at": "zone-boundary point k = (0.5, 0, 0)", "distance_to_the_next_valence_band_of_its_spin_eV": 0.0, "distance_to_the_valence_top_of_the_other_spin_eV": 2.0}, "ground_state": {"method": "r²SCAN+U", "program": "dft", "energy_above_hull_meV_per_atom": 55, "magnetic_order": "ferromagnetic", "kind_of_order_is_decided_in_this_method": false}, "notes_on_the_results": {"notes": ["Electrons, whose edge lies at the zone-boundary point k = (0.5, 0, 0): 0.93 mₑ along c, 100 along b and 300 normal to the bc plane, with a harmonic mean of 2.74. Their density-of-states mass, that of one band with both spins which would hold as many carriers as all their valleys do, is 6.83 mₑ. At the edge's own wavevector, the next band of its spin lies 0.03 eV higher. Among the states within 0.1 eV of the edge, that vertical distance falls to zero. The other spin's edge lies about 1.28 eV higher.", "The remaining notes are on the crystal's structure and ground state.", "Another structure of this formula, one built by analogy with a form of BaCrF₅, in space group P2_12_12_1, lies 12 meV per atom below the crystal.", "The magnetic order is undecided, since the lowest states are too close to rank with confidence.", "The gap depends on the order: in r²SCAN+U and on the same k-points, another state, with opposed spins and no net moment, has a gap that is 0.10 eV wider."], "on_the_method": {"known_error": "We have no test on magnets or on bands as narrow as its holes', whose masses depend strongly on the functional and the U, and whose real carriers often hop as small polarons."}}, "run_times": {"this_property": ["r²SCAN+U single point with band energies, 5 runs (28 atoms, 120 k-points, spin-polarised): from 30 s (bands at 56 k-points) to 67 s (bands at 292 k-points) on 16 vCPUs (AMD EPYC), summing to 4.6 min.", "BoltzTraP2, band interpolation and Boltzmann transport (28 atoms, 12 bands, 570 irreducible k-points): 7 s on 4 vCPUs (AMD EPYC).", "Together these used 74 vCPU-minutes."]}}